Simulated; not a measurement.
{"formula": "HfSi", "space_group": "Pnma", "property": "relaxed structure and ground state", "method": {"name": "r²SCAN+D4", "program": "dft", "in_general": "The crystal is relaxed with density functional theory in a plane-wave PAW code, using r²SCAN+D4, with spin. That is r²SCAN, a meta-GGA functional, with the D4 correction for dispersion forces. DFT starts from a learned potential's guess (PET-MAD or PET-OMat) where that lies near the starting structure, and from the starting structure too where the guess goes far. A few collinear magnetic orders are tried wherever a moment survives, and the relaxation keeps the starting symmetry unless such an order lowers it. All this is at 0 K, for perfectly ordered crystals, without zero-point energy, spin–orbit coupling or a Hubbard U. D4 adds an attraction between pairs of atoms, whose strength goes by their elements, their numbers of neighbours and their estimated charges, and a term for triples. For many elements the pairs' strength can change abruptly with the number of neighbours, which put steps of up to 40 meV per atom in the energies of their measured crystals as we scaled the cells. Such steps turned up with Be, Na, Mg, K, Ca, Cr, Mn, Fe, Co, Ni, Rb, Sr, Tc, Ru, Pd, In, Sn, Cs, Ba, Eu, Re, Os, Tl and Pb, though seldom with some of them. Smaller ones, of up to about 7 meV per atom, also turned up with some of the other elements, most often Mo and W."}, "values": {"volume_Å3_per_atom": 16.82, "density_g_per_cm3": 10.2, "formation_energy_eV_per_atom": -0.875, "band_gap_eV": 0.0, "magnetic_order": "none"}, "structure": {"cell": {"a": 6.852, "b": 3.765, "c": 5.217}, "sites": [["Hf", "4c", 0.1754, 0.25, 0.1258], ["Si", "4c", 0.043, 0.25, 0.6391]], "relaxed_in": "r²SCAN+D4", "starting_structure": "a measured one from the Crystallography Open Database", "before_relaxation": {"space_group": "Pnma", "cell": {"a": 6.889, "b": 3.772, "c": 5.223}, "sites": [["Hf", "4c", 0.178, 0.25, 0.124], ["Si", "4c", 0.04, 0.25, 0.63]]}}, "measured": ["Measured at an unlisted temperature: a = 6.889 Å, b = 3.772 Å and c = 5.223 Å (Russian Metallurgy, page 128, 1969; COD 1538648). The relaxed volume is 0.8% smaller. In the measured cell, the relaxed fractional coordinates put every atom within 0.06 Å of its measured place."], "notes_on_the_results": {"notes": ["Relaxed HfSi: space group Pnma, 8 atoms in the primitive cell, 16.82 Å³ per atom, 10.20 g/cm³", "Neighbours: Hf has 7 Si (5 at 2.70, 1 at 2.83 and 1 at 2.87 Å) and 10 Hf at 3.32 to 3.76 Å. Si has 2 Si at 2.45 Å (100° apart) and 7 Hf (5 at 2.70, 1 at 2.83 and 1 at 2.87 Å).", "Formation energy: −0.875 eV per atom, from hcp Hf (space group P6_3/mmc) and Si (space group Fd-3m).", "Magnetism: no moments. No lower state came from starting with parallel spins.", "Band gap (r²SCAN+D4): none, as the valence and conduction bands overlap, by at least 0.62 eV. The density of states at the Fermi level, averaged over about 0.1 eV, is 0.19 per eV per atom."]}, "run_times": {"this_calculation": ["r²SCAN+D4 single point, 5 runs (8 atoms): from 17 s (240 k-points, light settings) to 30 s (240 k-points, spin-polarised, light settings) on 4 vCPUs (Intel Xeon), summing to 1.9 min.", "r²SCAN+D4 relaxation, 2 runs (8 atoms): 7 s (630 k-points, 4 steps) and 8 s (280 k-points, 6 steps) on 16 vCPUs (AMD EPYC).", "r²SCAN+D4 single point with band energies, 2 runs (8 atoms, 336 k-points): 12 s (bands at 880 k-points) and 17 s (bands at 290 k-points) on 16 vCPUs.", "r²SCAN+D4 single point with band energies, 2 runs (8 atoms, 336 k-points): 14 s (bands at 20 k-points) and 15 s (bands at 51 k-points) on 4 vCPUs (Intel Xeon).", "Together these used 21 vCPU-minutes."]}}